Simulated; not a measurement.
{"subject": "A step of wet etching: the Al–N bond of AlCl₂(H₂O)–NHAl(OH)₂(H₂O), attacked in water by H₂O₂, keeping its O–O bond, with 3 further water molecules", "context": "The cluster is a free molecule that stands for one site of AlN, with no lattice to hold it. A metal starts with at most four neighbours here, fewer than it has in many solids, and so may react far more easily than its film. Its levels include its uptake of water, which is taken to be fast, so they aren't like for like with a nonmetal's. It can take up only the case's own few waters, which it shares with any second metal, so it may still have too few. The etchant is met in peroxide baths. Clusters and etchants are crossed systematically, so this needn't be a workable etch, and one step's rate isn't a film's etch rate.", "cluster_smiles": "[OH][Al]([OH])(<-[OH2])[NH:2][Al:1](<-[OH2])([Cl])[Cl]", "etchant_smiles": "[OH:3]O", "numbered_atoms": "1 is the centre, 2 leaves it, and 3 or an atom like it attacks. Protons on N, O, S and halogens are free to move, so the names are of the starting forms.", "total_charge": 0, "method": {"search": "A learned potential (OrbMol-v2), with a correction for the solvent that we fitted to DFT, searched at random for the complexes, intermediates and saddles, with protons passing directly or by way of the other molecules. It kept only paths on which the named etchant breaks the named bond, though a water may bind the centre too, and which leave the cluster's other bonds whole. So an attack by another of the molecules, on another bond or on a capping group may be faster. It also left out structures with a further bridge to a metal, which can be much lower. Most of that search ran on a quicker network that we taught to copy the potential, which then refined the lowest. A second search tried more of the waters on each metal, and other ways of sharing them and their protons, at the minima and saddles of the likelier paths, and a third did so again at those that then seemed to decide the barrier. DFT converged those that seemed clearly lower, and ωB97M-V chose among them. B3LYP-D4 binds each of a metal's ligands about 10 kJ/mol more weakly than ωB97M-V. That, and its liking for H₃O⁺, were then allowed for in choosing those forms, the paths and the side wells. All structures are closed shells, so no path by way of radicals, or of the solid's own electrons and holes, was searched.", "structures_and_vibrations": "B3LYP-D4 in PySCF, in a C-PCM continuum of water with SMD's radii (but at least 2 Å for metals), then converged the lowest candidates, followed each saddle downhill to both its ends by relaxations in short steps, and gave the vibrations, by differences of its forces. Its basis is def2-SVP on H to F, and def2-TZVP on heavier atoms without the main groups' f functions, with diffuse functions on N, chalcogens and halogens. Every structure, vibration and energy here is from DFT or beyond. ", "energies": "Final energies are single points by PySCF, in the def2-TZVPD basis with density fitting, in SMD's continuum of water at 25 °C, with SMD18's radii for Br and I and at least 2 Å for each metal. Elements past Kr have def2's scalar-relativistic core potentials, and there is no other relativity, no spin–orbit coupling and no counterpoise correction. The second continuum is C-PCM, with 1.2 times the van der Waals radii (1.32 Å for H, and at least 2.4 Å for metals) and no surface tensions. The values in a vacuum are on the same structures. There most ions with two or more negative charges don't bind their last electrons, which only the basis holds in. CCSD(T) is a composite estimate of its basis limit in a vacuum, with ωB97M-V's solvation energy added: Hartree–Fock in quadruple zeta, MP2's correlation extrapolated from triple and quadruple zeta (both by PySCF), and Psi4's DLPNO-CCSD(T) less its local MP2 in triple zeta, with its normal cut-offs, but for a tight one on pairs and looser ones on triples. The bases are jun-cc-pV(n+d)Z for H, B to F and Al to Cl, cc-pwCVnZ for the d block, and aug-cc-pwCVnZ less its highest diffuse shell for the heavier p block, with core potentials from Cu on. The d block's outer cores and the heavier p block's d shells are correlated, and other cores are frozen. On 14 small reactions of ours, the local approximation was 0.014 eV (0.6% of their mean size) from canonical CCSD(T) on average, and at most 0.04 eV (3%), and bound every complex a little too weakly.", "charges_and_bond_orders": "Charges, Wiberg's bond orders (both in intrinsic atomic orbitals) and frontier levels are ωB97M-V's in SMD. Atoms are numbered by their lines in that point's own structure, and angles are in degrees.", "free_energies": "A free energy adds to each method's energy the zero-point and thermal terms of a rigid rotor and harmonic oscillator, with Grimme's free-rotor entropy for soft modes, at 1 mol/L. Each state is the lowest arrangement that was found for it, with no symmetry number or entropy of conformers, so values are for one bond. Changes of conformer and of hydrogen bonds, the moves of protons away from an intermediate's centre or within the reactants' and products' complexes, and a metal's uptake of water are all taken to be fast.", "barriers_and_rates": "The barrier is the largest rise in free energy along the path, from the separate reactants, their complex, or any intermediate that is reached before that rise's top. B3LYP-D4, with estimated thermal terms, judges which minima off the path are so reached. But where such a minimum seemed deep enough to raise the barrier, and its way in lay within about 30 kJ/mol of that top, ωB97M-V at 25 °C settles it for all methods. Every method's barrier is along the path that is lowest by ωB97M-V, which needn't be its own lowest. Rates are Eyring's, with no tunnelling or recrossing. The continuum is that of pure water at 25 °C at every temperature, which is a rough stand-in for a hot or concentrated bath, and its own entropy is counted in the energy. Bringing molecules together costs a gas's entropy here, so a barrier from the separate reactants probably grows too fast with temperature, by roughly 15 kJ/mol in 100 K, and these rates give no reliable activation energy."}, "known_errors": "These calculations missed their check against measurements, in every method. On 31 measured rates of molecules in water, ωB97M-V's barriers are 13 kJ/mol (17%) off on average, which is over a hundredfold in rate. It orders 49 of 53 clearly different pairs of molecules' rates rightly, but its differences are about as far off as the measured ones are large. Against 19 etch rates of Si, Ge and their compounds, each taken as one site's barrier, it's 27 kJ/mol (30%) off, and orders only 16 of 21 clear pairs rightly, so it doesn't predict selectivities. Its 22 activation energies are 30 kJ/mol (51%) too low on average. No molecule tested an oxidation, fluoride's attack on Si, or any bond of Si or Ge but Si–O, and nothing tested HfO₂, ZrO₂, a low-k film or any III–V compound but AlN. For metals, ωB97M-V's barriers are 15 kJ/mol (29%) too low on average for eight exchanges on dissolved Al and Ga. Against nine etch rates of metals' oxides they are 44 (54%) too low, and order only 8 of 14 clear pairs rightly. In our own tests, three new searches in place of the one, with an earlier and less thorough way of following them up, moved 102 barriers by 4 kJ/mol (6%) on average, 13 of them by over 10, and by at most 26. Converging and vibrating the structures again in a triple-zeta basis on every atom moved 21 smaller cases' barriers by 1.2 kJ/mol (1.4%) on average, and by at most 4. The forces leave out the grid's response. Adding it, on a finer grid, moved 34 structures' free energies by 0.3 kJ/mol on average (0.4% of a typical barrier), and by at most 3.", "separate_reactants": {"about": "The zero of every level is the cluster alone at 1 mol/L, and the etchant together with its waters at 1 mol/L, each in the continuum. The cluster's form has NH₂(Al)(Al) and OH(Al) in place of the named form's NH(Al)(Al) and OH₂(Al), since none was found that is clearly lower by ωB97M-V. Its metal has taken up no more water there, so the other levels include any that it then binds.", "cluster": {"centre": "Al6", "centre's_charge": 1.25, "centre's_neighbours": [{"atoms": "Al6–N5", "group": "NH₂(Al), which leaves", "length_ang": 1.907, "bond_order": 0.47, "charge": -1.07, "hydrogen_bonds_accepted": 0}, {"atoms": "Al6–O7", "group": "OH", "length_ang": 1.756, "bond_order": 0.56, "charge": -0.91, "hydrogen_bonds_accepted": 1, "angle_from_the_leaving_atom": 103}, {"atoms": "Al6–Cl8", "group": "Cl", "length_ang": 2.163, "bond_order": 0.81, "charge": -0.47, "hydrogen_bonds_accepted": 0, "angle_from_the_leaving_atom": 110}, {"atoms": "Al6–Cl9", "group": "Cl", "length_ang": 2.163, "bond_order": 0.79, "charge": -0.47, "hydrogen_bonds_accepted": 0, "angle_from_the_leaving_atom": 108}], "highest_filled_eV": -10.678, "lowest_empty_eV": 0.394}, "etchant_with_its_waters": {"molecules": "H₂O₂ + 3 H₂O", "highest_filled_eV": -10.452}}, "mechanism": "binding first: the metal takes a new group, beside its waters or in place of one, and the bond breaks afterwards", "lowest_path_found": [{"point": "the reactants' complex", "molecules": "Al₂H₁₁NO₆Cl₂ + H₂O₂ + H₂O", "free_energy_at_25_C_kJ_per_mol": {"ωB97M-V": -21.2, "PBE0-D3(BJ)": -16.4, "r²SCAN-D4": -26.6, "LC-ωPBE-D3(BJ)": -17.5, "ωB97M-V in C-PCM": -29.8}, "energy_without_thermal_terms_by_ωB97M-V_kJ_per_mol": -97.9, "centre": "Al6", "centre's_charge": 1.21, "centre's_neighbours": [{"atoms": "Al6–N5", "group": "NH₂(Al), which leaves", "length_ang": 1.977, "bond_order": 0.43, "charge": -1.04, "hydrogen_bonds_accepted": 0}, {"atoms": "Al6–O7", "group": "OH₂", "length_ang": 1.916, "bond_order": 0.37, "charge": -0.73, "hydrogen_bonds_accepted": 0, "angle_from_the_leaving_atom": 96}, {"atoms": "Al6–Cl8", "group": "Cl", "length_ang": 2.316, "bond_order": 0.62, "charge": -0.56, "hydrogen_bonds_accepted": 0, "angle_from_the_leaving_atom": 94}, {"atoms": "Al6–Cl9", "group": "Cl", "length_ang": 2.354, "bond_order": 0.58, "charge": -0.53, "hydrogen_bonds_accepted": 1, "angle_from_the_leaving_atom": 93}, {"atoms": "Al6–O12", "group": "OH₂", "length_ang": 1.998, "bond_order": 0.32, "charge": -0.69, "hydrogen_bonds_accepted": 0, "angle_from_the_leaving_atom": 178}, {"atoms": "Al6–O14", "group": "OH₂", "length_ang": 1.958, "bond_order": 0.34, "charge": -0.72, "hydrogen_bonds_accepted": 0, "angle_from_the_leaving_atom": 92}]}, {"point": "saddle 1", "what": "Between the two ends of its descents, Al6–O10 forms and H22 moves from O10 to O3.", "unstable_mode_per_cm": "414i", "that_mode_mostly_changes": ["O3–H22", "O10–H22"], "free_energy_at_25_C_kJ_per_mol": {"ωB97M-V": 13.3, "PBE0-D3(BJ)": 26.1, "r²SCAN-D4": 5.2, "LC-ωPBE-D3(BJ)": 19.8, "ωB97M-V in C-PCM": 3.6}, "energy_without_thermal_terms_by_ωB97M-V_kJ_per_mol": -57.4, "centre": "Al6", "centre's_charge": 1.19, "centre's_neighbours": [{"atoms": "Al6–N5", "group": "NH₂(Al), which leaves", "length_ang": 1.905, "bond_order": 0.49, "charge": -1.03, "hydrogen_bonds_accepted": 0}, {"atoms": "Al6–Cl8", "group": "Cl", "length_ang": 2.209, "bond_order": 0.76, "charge": -0.49, "hydrogen_bonds_accepted": 0, "angle_from_the_leaving_atom": 120}, {"atoms": "Al6–Cl9", "group": "Cl", "length_ang": 2.334, "bond_order": 0.61, "charge": -0.58, "hydrogen_bonds_accepted": 0, "angle_from_the_leaving_atom": 94}, {"atoms": "Al6–O10", "group": "OH(O)", "length_ang": 2.069, "bond_order": 0.3, "charge": -0.45, "hydrogen_bonds_accepted": 0, "angle_from_the_leaving_atom": 84}, {"atoms": "Al6–O12", "group": "OH", "length_ang": 1.791, "bond_order": 0.52, "charge": -0.91, "hydrogen_bonds_accepted": 2, "angle_from_the_leaving_atom": 117}], "other_changing_bonds": [{"atoms": "O3–H22", "length_ang": 1.24, "bond_order": 0.39}, {"atoms": "O10–H22", "length_ang": 1.176, "bond_order": 0.45}]}, {"point": "intermediate 1", "what": "an intermediate with the bond whole, and a new group other than water on the metal", "molecules": "Al₂H₁₃NO₈Cl₂ + H₂O", "free_energy_at_25_C_kJ_per_mol": {"ωB97M-V": 0.0, "PBE0-D3(BJ)": 9.9, "r²SCAN-D4": -7.3, "LC-ωPBE-D3(BJ)": 5.4, "ωB97M-V in C-PCM": -9.1}, "energy_without_thermal_terms_by_ωB97M-V_kJ_per_mol": -82.4, "centre": "Al6", "centre's_charge": 1.2, "centre's_neighbours": [{"atoms": "Al6–N5", "group": "NH₂(Al), which leaves", "length_ang": 1.982, "bond_order": 0.42, "charge": -1.02, "hydrogen_bonds_accepted": 0}, {"atoms": "Al6–O7", "group": "OH", "length_ang": 1.805, "bond_order": 0.5, "charge": -0.88, "hydrogen_bonds_accepted": 2, "angle_from_the_leaving_atom": 90}, {"atoms": "Al6–Cl8", "group": "Cl", "length_ang": 2.225, "bond_order": 0.73, "charge": -0.51, "hydrogen_bonds_accepted": 0, "angle_from_the_leaving_atom": 95}, {"atoms": "Al6–Cl9", "group": "Cl", "length_ang": 2.435, "bond_order": 0.53, "charge": -0.56, "hydrogen_bonds_accepted": 1, "angle_from_the_leaving_atom": 172}, {"atoms": "Al6–O10", "group": "O(O)", "length_ang": 1.837, "bond_order": 0.5, "charge": -0.55, "hydrogen_bonds_accepted": 1, "angle_from_the_leaving_atom": 85}]}, {"point": "saddle 2", "what": "Between the two ends of its descents, Al6–N5 breaks.", "unstable_mode_per_cm": "107i", "that_mode_mostly_changes": ["N5–Al6"], "free_energy_at_25_C_kJ_per_mol": {"ωB97M-V": 55.7, "PBE0-D3(BJ)": 65.0, "r²SCAN-D4": 49.8, "LC-ωPBE-D3(BJ)": 67.2, "ωB97M-V in C-PCM": 45.4}, "energy_without_thermal_terms_by_ωB97M-V_kJ_per_mol": -21.6, "centre": "Al6", "centre's_charge": 1.21, "centre's_neighbours": [{"atoms": "Al6–N5", "group": "NH₂(Al), which leaves", "length_ang": 3.08, "bond_order": 0.09, "charge": -1.08, "hydrogen_bonds_accepted": 0}, {"atoms": "Al6–O7", "group": "OH", "length_ang": 1.769, "bond_order": 0.54, "charge": -0.89, "hydrogen_bonds_accepted": 2, "angle_from_the_leaving_atom": 77}, {"atoms": "Al6–Cl8", "group": "Cl", "length_ang": 2.169, "bond_order": 0.78, "charge": -0.47, "hydrogen_bonds_accepted": 0, "angle_from_the_leaving_atom": 75}, {"atoms": "Al6–Cl9", "group": "Cl", "length_ang": 2.202, "bond_order": 0.75, "charge": -0.5, "hydrogen_bonds_accepted": 0, "angle_from_the_leaving_atom": 179}, {"atoms": "Al6–O10", "group": "O(O)", "length_ang": 1.811, "bond_order": 0.49, "charge": -0.55, "hydrogen_bonds_accepted": 1, "angle_from_the_leaving_atom": 73}]}, {"point": "the products' complex", "molecules": "AlH₁₁NO₅⁺ + AlH₂O₃Cl₂⁻ + H₂O", "free_energy_at_25_C_kJ_per_mol": {"ωB97M-V": -55.1, "PBE0-D3(BJ)": -42.7, "r²SCAN-D4": -63.1, "LC-ωPBE-D3(BJ)": -46.7, "ωB97M-V in C-PCM": -65.8}, "energy_without_thermal_terms_by_ωB97M-V_kJ_per_mol": -125.1, "centre": "Al6", "centre's_charge": 1.23, "centre's_neighbours": [{"atoms": "Al6–N5", "group": "NH₃(Al), which leaves", "length_ang": 6.092, "bond_order": 0, "charge": -0.8, "hydrogen_bonds_accepted": 0}, {"atoms": "Al6–O7", "group": "OH", "length_ang": 1.752, "bond_order": 0.57, "charge": -0.93, "hydrogen_bonds_accepted": 1}, {"atoms": "Al6–Cl8", "group": "Cl", "length_ang": 2.167, "bond_order": 0.79, "charge": -0.48, "hydrogen_bonds_accepted": 0}, {"atoms": "Al6–Cl9", "group": "Cl", "length_ang": 2.171, "bond_order": 0.77, "charge": -0.49, "hydrogen_bonds_accepted": 0}, {"atoms": "Al6–O10", "group": "O(O)", "length_ang": 1.788, "bond_order": 0.49, "charge": -0.59, "hydrogen_bonds_accepted": 1}]}], "barrier": {"at_25_C_kJ_per_mol": {"ωB97M-V": 77.0, "PBE0-D3(BJ)": 81.5, "r²SCAN-D4": 76.4, "LC-ωPBE-D3(BJ)": 84.8, "ωB97M-V in C-PCM": 75.2}, "range_over_the_methods_kJ_per_mol": 9.6, "that_range_as_percent_of_ωB97M-V's_barrier": 12, "by_ωB97M-V_it_runs": "from the reactants' complex to saddle 2", "its_parts_by_ωB97M-V_kJ_per_mol": {"energy_in_a_vacuum": 78.7, "the_continuum": -2.4, "zero_point_energy": -1.5, "thermal_enthalpy": -1.6, "minus_T_times_entropy": 3.8}, "the_same_rise_by_the_structures'_B3LYP-D4_kJ_per_mol": 71.4}, "rates": [{"celsius": 25, "barrier_by_ωB97M-V_kJ_per_mol": 77.0, "log10_of_the_rate_per_second_with_1_mol_per_L_of_etchant": {"ωB97M-V": -0.7, "PBE0-D3(BJ)": -1.5, "r²SCAN-D4": -0.6, "LC-ωPBE-D3(BJ)": -2.1, "ωB97M-V in C-PCM": -0.4}}, {"celsius": 80, "barrier_by_ωB97M-V_kJ_per_mol": 77.7, "log10_of_the_rate_per_second_with_1_mol_per_L_of_etchant": {"ωB97M-V": 1.4, "PBE0-D3(BJ)": 0.7, "r²SCAN-D4": 1.4, "LC-ωPBE-D3(BJ)": 0.2, "ωB97M-V in C-PCM": 1.6}}], "another_path": {"mechanism": "binding first: the metal takes a new group, beside its waters or in place of one, and the bond breaks afterwards", "points": ["the reactants' complex", {"point": "saddle 3", "what": "Between the two ends of its descents, Al6–O10 forms.", "unstable_mode_per_cm": "41i", "that_mode_mostly_changes": ["Al6–O10"], "free_energy_at_25_C_kJ_per_mol": {"ωB97M-V": 11.8, "PBE0-D3(BJ)": 19.3, "r²SCAN-D4": 8.0, "LC-ωPBE-D3(BJ)": 17.2, "ωB97M-V in C-PCM": 7.5}, "energy_without_thermal_terms_by_ωB97M-V_kJ_per_mol": -69.0, "centre": "Al6", "centre's_charge": 1.19, "centre's_neighbours": [{"atoms": "Al6–N5", "group": "NH₂(Al), which leaves", "length_ang": 1.906, "bond_order": 0.47, "charge": -1.05, "hydrogen_bonds_accepted": 0}, {"atoms": "Al6–O7", "group": "OH", "length_ang": 1.753, "bond_order": 0.6, "charge": -0.93, "hydrogen_bonds_accepted": 1, "angle_from_the_leaving_atom": 122}, {"atoms": "Al6–Cl8", "group": "Cl", "length_ang": 2.187, "bond_order": 0.77, "charge": -0.48, "hydrogen_bonds_accepted": 0, "angle_from_the_leaving_atom": 110}, {"atoms": "Al6–Cl9", "group": "Cl", "length_ang": 2.22, "bond_order": 0.71, "charge": -0.52, "hydrogen_bonds_accepted": 0, "angle_from_the_leaving_atom": 101}, {"atoms": "Al6–O10", "group": "OH(O)", "length_ang": 2.629, "bond_order": 0.13, "charge": -0.4, "hydrogen_bonds_accepted": 0, "angle_from_the_leaving_atom": 79}]}, {"point": "intermediate 2", "what": "an intermediate with the bond whole, and a new group other than water on the metal", "molecules": "Al₂H₁₁NO₇Cl₂ + 2 H₂O", "free_energy_at_25_C_kJ_per_mol": {"ωB97M-V": -0.4, "PBE0-D3(BJ)": 5.4, "r²SCAN-D4": -8.2, "LC-ωPBE-D3(BJ)": 5.2, "ωB97M-V in C-PCM": -7.0}, "energy_without_thermal_terms_by_ωB97M-V_kJ_per_mol": -82.9, "centre": "Al6", "centre's_charge": 1.18, "centre's_neighbours": [{"atoms": "Al6–N5", "group": "NH₂(Al), which leaves", "length_ang": 1.977, "bond_order": 0.43, "charge": -1.04, "hydrogen_bonds_accepted": 0}, {"atoms": "Al6–O7", "group": "OH₂", "length_ang": 1.95, "bond_order": 0.36, "charge": -0.71, "hydrogen_bonds_accepted": 0, "angle_from_the_leaving_atom": 173}, {"atoms": "Al6–Cl8", "group": "Cl", "length_ang": 2.307, "bond_order": 0.63, "charge": -0.56, "hydrogen_bonds_accepted": 0, "angle_from_the_leaving_atom": 95}, {"atoms": "Al6–Cl9", "group": "Cl", "length_ang": 2.306, "bond_order": 0.62, "charge": -0.56, "hydrogen_bonds_accepted": 0, "angle_from_the_leaving_atom": 93}, {"atoms": "Al6–O10", "group": "OH(O)", "length_ang": 2.048, "bond_order": 0.31, "charge": -0.38, "hydrogen_bonds_accepted": 0, "angle_from_the_leaving_atom": 93}, {"atoms": "Al6–O12", "group": "OH₂", "length_ang": 1.96, "bond_order": 0.34, "charge": -0.71, "hydrogen_bonds_accepted": 0, "angle_from_the_leaving_atom": 86}]}, {"point": "saddle 4", "what": "Between the two ends of its descents, Al6–N5 breaks and H15 moves from O10 to O1.", "unstable_mode_per_cm": "71i", "that_mode_mostly_changes": ["N5–Al6"], "free_energy_at_25_C_kJ_per_mol": {"ωB97M-V": 61.1, "PBE0-D3(BJ)": 64.8, "r²SCAN-D4": 50.0, "LC-ωPBE-D3(BJ)": 66.8, "ωB97M-V in C-PCM": 56.4}, "energy_without_thermal_terms_by_ωB97M-V_kJ_per_mol": -2.2, "centre": "Al6", "centre's_charge": 1.2, "centre's_neighbours": [{"atoms": "Al6–N5", "group": "NH₂(Al), which leaves", "length_ang": 3.398, "bond_order": 0.06, "charge": -1.1, "hydrogen_bonds_accepted": 0}, {"atoms": "Al6–O7", "group": "OH₂", "length_ang": 1.919, "bond_order": 0.37, "charge": -0.72, "hydrogen_bonds_accepted": 0, "angle_from_the_leaving_atom": 78}, {"atoms": "Al6–Cl8", "group": "Cl", "length_ang": 2.247, "bond_order": 0.68, "charge": -0.52, "hydrogen_bonds_accepted": 0, "angle_from_the_leaving_atom": 76}, {"atoms": "Al6–Cl9", "group": "Cl", "length_ang": 2.202, "bond_order": 0.74, "charge": -0.5, "hydrogen_bonds_accepted": 0, "angle_from_the_leaving_atom": 170}, {"atoms": "Al6–O10", "group": "O(O)", "length_ang": 1.867, "bond_order": 0.45, "charge": -0.53, "hydrogen_bonds_accepted": 1, "angle_from_the_leaving_atom": 86}, {"atoms": "Al6–O13", "group": "OH₂", "length_ang": 1.892, "bond_order": 0.39, "charge": -0.73, "hydrogen_bonds_accepted": 0, "angle_from_the_leaving_atom": 71}], "other_changing_bonds": [{"atoms": "O1–H15", "length_ang": 1.047, "bond_order": 0.61}, {"atoms": "O10–H15", "length_ang": 1.46, "bond_order": 0.21}]}, "the products' complex"], "barrier_at_25_C_kJ_per_mol": {"ωB97M-V": 82.3, "PBE0-D3(BJ)": 81.2, "r²SCAN-D4": 76.6, "LC-ωPBE-D3(BJ)": 84.4, "ωB97M-V in C-PCM": 86.2}}, "net_reaction": {"about": "That bond's reaction with the neutral reagent, between separate molecules in the continuum with no explicit water, each at 1 mol/L but for water, which is pure. The form of [OH][Al]([OH])(<-[OH2])[NH][Al](<-[OH2])([Cl])[Cl] that is used has NH₂(Al)(Al) and OH(Al) in place of the named form's NH(Al)(Al) and OH₂(Al), since none was found that is clearly lower by ωB97M-V. The form of [NH2][Al]([OH])([OH])<-[OH2] that is used has NH₃(Al) and OH(Al) in place of the named form's NH₂(Al) and OH₂(Al), since none was found that is clearly lower by ωB97M-V. Against eight measured equilibria, ωB97M-V's net reactions are 28 kJ/mol (109%) too favourable for the four in which HF replaces a borate's OH, and 6 (47%) off on average for the rest.", "smiles": "OO + [OH][Al]([OH])(<-[OH2])[NH][Al](<-[OH2])([Cl])[Cl] >> O[O][Al](<-[OH2])([Cl])[Cl] + [NH2][Al]([OH])([OH])<-[OH2]", "free_energy_at_25_C_kJ_per_mol": {"ωB97M-V": -8.7, "PBE0-D3(BJ)": 0.4, "r²SCAN-D4": -7.9, "LC-ωPBE-D3(BJ)": -1.7, "CCSD(T)": -13.0, "ωB97M-V in C-PCM": -0.7}, "energy_without_thermal_terms_by_ωB97M-V_kJ_per_mol": 3.6}, "other_saddles_or_held_points": {"about": "These are the structures' own B3LYP-D4 energies, with no thermal terms, above the reactants' complex. None is on the paths above.", "list": [{"between": ["intermediate 2", "intermediate 1"], "is_a_saddle": true, "energy_kJ_per_mol": 31.1, "changing_bonds_ang": ["O–H 1.32", "O–H 1.44", "O–H 1.12", "O–H 1.06"]}]}, "starts_in_the_search": 11630, "series": ["MCl₂(H₂O)–NHM(OH)₂(H₂O), in which what changes is the element M", "AlCl₂(H₂O)–NHAl(OH)₂(H₂O) with each etchant"], "structures_ang": {"the separate cluster": ["O -1.028 2.633 0.180", "Al -0.189 1.245 -0.426", "O 0.377 1.184 -2.060", "O 1.226 1.068 0.761", "N -1.105 -0.417 -0.158", "Al -0.098 -1.999 0.186", "O 1.211 -1.407 1.197", "Cl -1.338 -3.459 1.192", "Cl 0.607 -2.786 -1.702", "H -1.687 3.067 -0.378", "H 0.851 1.942 -2.426", "H -1.715 -0.580 -0.970", "H 1.270 1.646 1.541", "H -1.755 -0.280 0.627", "H 1.995 -1.943 1.383", "H 1.378 0.087 1.054"], "the reactants' complex": ["O -1.790 1.474 -1.081", "Al -0.356 0.780 -1.841", "O 0.055 1.481 -3.390", "O -0.479 -0.981 -2.090", "N 1.004 0.997 -0.525", "Al 1.409 -0.318 0.895", "O -0.419 -0.647 1.369", "Cl 3.692 -0.295 0.506", "Cl 1.486 1.339 2.565", "O -1.979 1.549 1.482", "O -1.255 2.739 1.858", "O 1.808 -1.709 2.272", "O -1.930 -2.177 -0.153", "O 1.243 -1.814 -0.357", "H -2.620 1.516 -1.575", "H 0.033 2.443 -3.478", "H -0.500 -1.326 -2.994", "H 1.889 1.130 -1.027", "H 0.847 1.902 -0.068", "H -0.987 0.152 1.531", "H -1.954 1.575 0.461", "H -0.368 2.381 2.104", "H 1.172 -1.809 3.000", "H -0.987 -1.276 0.825", "H 2.695 -1.700 2.669", "H -2.851 -1.877 -0.110", "H -1.563 -1.786 -0.987", "H 0.621 -1.621 -1.134", "H 2.086 -2.122 -0.728"], "saddle 1": ["O 1.967 -1.839 1.015", "Al 0.155 -1.242 0.319", "O 1.126 -0.415 -1.066", "O 2.576 1.831 0.499", "N -1.552 -0.650 -0.545", "Al -2.060 1.186 -0.526", "O -0.656 -2.141 1.646", "Cl -3.186 2.027 -2.229", "Cl -3.924 0.818 0.829", "O -0.294 1.467 -1.566", "O 0.406 2.682 -1.211", "O -1.272 2.246 0.685", "O 0.155 -2.954 -0.773", "O 0.480 0.373 1.380", "H 2.708 -1.783 0.389", "H 1.327 -0.918 -1.867", "H 1.994 2.201 -0.200", "H -1.477 -0.954 -1.522", "H -2.318 -1.206 -0.158", "H -0.444 -3.639 -0.434", "H -0.227 -2.104 2.511", "H 0.463 0.588 -1.373", "H -0.065 2.902 -0.364", "H -1.832 2.637 1.368", "H 2.012 -2.721 1.418", "H 2.799 2.588 1.063", "H 0.011 -2.915 -1.733", "H -0.203 1.097 1.290", "H 1.331 0.838 1.154"], "intermediate 1": ["O -0.180 1.032 2.078", "Al 0.235 1.414 0.198", "O 1.251 2.833 0.636", "O 1.764 0.174 0.217", "N -1.062 -0.009 -0.233", "Al -0.826 -1.926 0.211", "O 0.711 -1.971 -0.736", "Cl -2.653 -2.615 -0.857", "Cl -0.295 -4.168 1.000", "O -1.037 -1.376 1.951", "O -0.926 -2.217 3.119", "O 0.797 -0.594 -3.042", "O 0.539 1.656 -1.731", "O -1.278 2.736 0.142", "H 0.506 1.235 2.731", "H 2.198 2.663 0.708", "H 2.177 0.027 1.083", "H 1.515 -0.738 -0.149", "H -1.960 0.262 0.179", "H -1.254 0.008 -1.239", "H 1.194 -2.810 -0.716", "H 0.743 -1.200 -2.254", "H -0.655 -3.081 2.722", "H -0.478 0.071 2.209", "H 0.023 -0.805 -3.586", "H 1.274 2.253 -1.942", "H 0.650 0.831 -2.305", "H -0.996 3.665 0.130", "H -1.978 2.652 -0.526"], "saddle 2": ["O -0.685 1.228 1.811", "Al -0.175 1.724 -0.041", "O 0.213 3.347 0.520", "O 1.319 0.567 0.047", "N -1.670 0.855 -0.594", "Al -1.065 -2.126 -0.111", "O 0.323 -1.595 -1.071", "Cl -3.002 -2.112 -1.087", "Cl -0.674 -4.264 0.244", "O -1.172 -1.339 1.516", "O -0.194 -1.909 2.424", "O 0.021 -0.083 -3.316", "O 0.324 2.116 -1.921", "O 1.994 -0.211 2.482", "H -0.027 1.355 2.513", "H 0.533 3.979 -0.136", "H 1.638 0.309 0.963", "H 1.071 -0.297 -0.406", "H -2.483 0.712 -0.001", "H -1.970 0.791 -1.563", "H 0.969 -2.287 -1.278", "H 0.747 -0.308 -3.917", "H -0.750 -2.232 3.155", "H -0.915 0.251 1.797", "H 0.111 -0.706 -2.549", "H 1.201 2.504 -2.066", "H 0.255 1.322 -2.539", "H 1.257 -0.852 2.598", "H 2.805 -0.740 2.527"], "the products' complex": ["O 0.422 -2.745 -1.281", "Al 0.175 -0.994 -0.874", "O -1.652 -0.907 -0.809", "O 0.163 0.954 -0.562", "N 0.284 -0.548 -2.858", "Al -1.804 1.306 2.556", "O -1.481 -0.405 2.749", "Cl -3.566 1.919 3.659", "Cl -0.045 2.391 3.218", "O -1.923 1.776 0.836", "O -3.023 0.960 0.312", "O 2.723 1.799 -0.074", "O 0.300 -1.316 1.074", "O 2.187 -0.772 -0.718", "H 0.493 -3.327 -0.514", "H -2.516 0.189 -0.135", "H 0.986 1.423 -0.302", "H -0.593 1.323 -0.019", "H -0.138 -1.291 -3.421", "H -2.232 -1.016 2.776", "H -0.216 0.314 -3.087", "H 1.239 -0.429 -3.209", "H -2.083 -1.771 -0.772", "H 3.150 2.449 -0.655", "H 3.050 1.992 0.820", "H 1.164 -1.178 1.490", "H -0.400 -0.963 1.711", "H 2.591 0.116 -0.560", "H 2.746 -1.250 -1.349"], "saddle 3": ["O -0.605 -2.826 1.461", "Al -0.221 -1.218 0.840", "O 0.021 0.258 1.804", "O 1.710 -1.632 0.879", "N -0.200 -0.911 -1.075", "Al 0.955 0.373 -1.882", "O 1.871 1.528 -0.934", "Cl 0.038 1.128 -3.718", "Cl 2.595 -0.937 -2.605", "O -0.870 1.949 -0.834", "O -0.553 2.445 0.482", "O -3.411 1.182 -0.293", "O -2.185 -0.919 0.840", "O 3.377 0.363 0.900", "H 0.147 -3.371 1.723", "H 0.914 0.425 2.135", "H 2.042 -2.355 0.326", "H 0.020 -1.814 -1.512", "H -1.159 -0.711 -1.376", "H 1.350 2.171 -0.426", "H 2.410 -0.901 0.876", "H 4.258 0.168 0.547", "H -0.349 1.601 1.006", "H -4.038 0.943 -0.995", "H -3.888 1.801 0.284", "H -2.645 -0.120 0.472", "H 2.900 0.868 0.179", "H -1.823 1.692 -0.748", "H -2.661 -1.179 1.644"], "intermediate 2": ["O -1.279 -2.173 1.892", "Al -1.918 -1.228 0.549", "O -1.823 0.507 0.958", "O -3.533 -1.786 0.181", "N -0.747 -1.325 -0.956", "Al 0.700 -0.048 -1.384", "O 2.003 1.370 -1.687", "Cl 0.392 -0.161 -3.667", "Cl 2.337 -1.668 -1.277", "O 1.228 0.200 0.580", "O 0.669 1.179 1.472", "O -0.653 1.357 -1.197", "O 1.721 3.295 0.060", "O 1.323 -1.822 2.104", "H 1.781 -2.549 1.656", "H -2.533 0.925 1.465", "H 2.530 3.627 0.479", "H -3.992 -1.396 -0.575", "H -0.315 -2.255 -0.954", "H 2.019 1.712 -2.595", "H 1.980 2.165 -1.062", "H -1.582 -3.087 1.986", "H -0.319 0.990 1.417", "H -0.378 2.287 -1.220", "H -1.248 1.234 -0.398", "H -1.343 -1.336 -1.792", "H 1.310 2.690 0.720", "H 1.324 -0.646 1.173", "H 0.346 -2.058 2.073"], "saddle 4": ["O -1.027 1.032 2.482", "Al -0.722 1.858 0.851", "O -0.977 3.531 1.275", "O 0.982 1.458 0.487", "N -1.658 0.966 -0.393", "Al -0.454 -2.069 0.548", "O 1.152 -1.061 0.258", "Cl -2.681 -2.264 0.774", "Cl 0.403 -4.082 0.797", "O -0.425 -1.386 2.286", "O 0.868 -1.387 2.950", "O 0.835 -0.895 -3.028", "O -0.683 -2.054 -1.330", "O 1.398 1.612 -2.219", "H -0.851 -0.001 2.459", "H -1.098 4.173 0.563", "H 1.691 1.866 1.006", "H 1.726 -1.280 -0.494", "H -2.574 0.551 -0.251", "H -1.405 0.908 -1.375", "H 1.126 -0.025 0.342", "H 1.669 -1.378 -3.143", "H 1.489 -1.155 2.231", "H -1.838 1.211 2.983", "H 1.092 0.023 -2.737", "H -0.068 -1.581 -2.002", "H -1.582 -2.090 -1.693", "H 1.307 1.619 -1.234", "H 2.305 1.902 -2.396"]}, "run_times": ["search by a learned potential (OrbMol-v2) plus a model of solvation (29 atoms): 963 s on 32 vCPUs (AMD EPYC).", "convergence of saddles, with the descents to their ends, by B3LYP-D4 in C-PCM water, in PySCF, 9 runs (29 atoms): 383 to 1,298 s each on 16 vCPUs (AMD EPYC, Intel Xeon).", "relaxation of the lowest candidates by B3LYP-D4 in C-PCM water, in PySCF, 8 runs (29 atoms): 280 to 772 s each on 16 vCPUs (AMD EPYC, Intel Xeon).", "search by a learned potential (OrbMol-v2) plus a model of solvation, 10 runs (11 to 29 atoms): 48 to 2,202 s each on 16 vCPUs (AMD EPYC, Intel Xeon).", "vibrations by B3LYP-D4 in C-PCM water, in PySCF, 12 runs (29 atoms): 644 to 1,301 s each on 32 vCPUs (AMD EPYC, Intel Xeon).", "def2-TZVPD single points in PySCF, in four functionals in SMD water, and in ωB97M-V also in C-PCM and a vacuum, 16 runs (29 atoms): 806 to 1,344 s each on 8 vCPUs (AMD EPYC, Intel Xeon).", "relaxation of the lowest candidates by B3LYP-D4 in C-PCM water, in PySCF (16 atoms): 231 s on 8 vCPUs (AMD EPYC).", "vibrations by B3LYP-D4 in C-PCM water, in PySCF (16 atoms): 343 s on 16 vCPUs (AMD EPYC).", "relaxation of the lowest candidates by B3LYP-D4 in C-PCM water, in PySCF, 4 runs (4 to 13 atoms): 19 to 130 s each on 4 vCPUs (AMD EPYC).", "vibrations by B3LYP-D4 in C-PCM water, in PySCF, 4 runs (4 to 13 atoms): 13 to 184 s each on 4 vCPUs (AMD EPYC, Intel Xeon).", "search by a learned potential (OrbMol-v2) plus a model of solvation, 2 runs (4 to 9 atoms): 60 to 81 s each on 4 vCPUs (AMD EPYC).", "def2-TZVPD single points in PySCF, in four functionals in SMD water, and in ωB97M-V also in C-PCM and a vacuum, 5 runs (4 to 16 atoms): 22 to 357 s each on 4 vCPUs (AMD EPYC, Intel Xeon)."]}